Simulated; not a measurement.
{"formula": "LaInIrO6", "space_group": "P-31c", "property": "surface energy and band edges", "of": {"face": "(1 0 -1 2)", "termination": "O, with 2 O at 0.15 Å beneath it as cut"}, "method": {"name": "r²SCAN on a slab", "program": "dft"}, "notes": ["The cut breaks 5.4 La–O (2.44 to 2.45 Å), 2.7 In–O (2.16 Å) and 2.7 Ir–O (1.93 Å) bonds per nm², for the two new faces together.", "The slab is bare and stoichiometric. A learned potential (PET-OMat) chose its cut and starting positions, from which r²SCAN relaxed it.", "The values leave out spin–orbit coupling.", "The remaining notes are on the crystal's structure and ground state.", "The magnetic orders were compared without spin–orbit coupling, which is strong on Ir, and can change which is lowest.", "r²SCAN can choose the wrong magnetic order, or give one to a crystal that really has none."], "caution": "Some of these results are doubtful; see the notes after them.", "structure": {"cell": {"a": 5.408, "c": 10.142}, "sites": [["La", "2b", 0, 0, 0], ["In", "2c", "1/3", "2/3", 0.25], ["Ir", "2d", "2/3", "1/3", 0.25], ["O", "12i", 0.0323, 0.3807, 0.6421]], "relaxed_in": "r²SCAN", "starting_structure": "a calculated one from the Alexandria database", "slab": {"atoms": 72, "thickness_A": 13.8, "surface_cell": {"a": 5.41, "b": 13.8, "gamma": 89.9}}}, "values": {"surface_energy_J_per_m2": null, "ionisation_energy_eV": null, "electron_affinity_eV": null}, "ground_state": {"method": "r²SCAN", "program": "dft", "energy_above_hull_meV_per_atom": 42, "magnetic_order": "antiferromagnetic", "kind_of_order_is_decided_in_this_method": false}, "notes_on_the_results": {"notes": ["More than 3.5 Å below the face, neighbouring atoms move 0.6 Å against each other as the slab relaxes, so it may no longer be a piece of this crystal. So its figures are unreliable, and none is given as a value.", "The remaining notes are on the crystal's structure and ground state.", "The magnetic order is undecided, since the states that were compared may fill their orbitals differently.", "Without a U, the gap in r²SCAN of a compound with moments on an open d shell can be several times too narrow."], "on_the_method": {"known_error": "None applies, since it gives no value."}}, "run_times": {"this_property": ["The learned potential PET-OMat, first guess at the structure, which DFT may not use (36 atoms): 12 s on 4 vCPUs (AMD EPYC).", "The learned potential PET-OMat, screening and relaxations of candidate slabs, 4 runs: from 2.5 min (at most 96 atoms, 1 face) to 21 min (at most 200 atoms, 10 faces) on 16 vCPUs (AMD EPYC), summing to 33 min.", "r²SCAN relaxation in a fixed cell, 5 runs (spin-polarised, cell with vacuum): from 83 s (72 atoms, 15 k-points, 8 steps) to 5.8 min (108 atoms, 15 k-points, 8 steps) on 16 vCPUs, summing to 18 min.", "r²SCAN single point, 9 runs (spin-polarised): from 18 s (36 atoms, 90 k-points) to 5.5 min (108 atoms, 18 k-points, cell with vacuum) on 16 vCPUs, summing to 18 min.", "r²SCAN single point with band energies, 4 runs (spin-polarised): from 13 s (36 atoms, 45 k-points, bands at 1 k-point) to 6.0 min (108 atoms, 18 k-points, bands at 22 k-points, cell with vacuum) on 16 vCPUs, summing to 9.2 min.", "HSE06 single point with band energies (36 atoms, 16 k-points, bands at 4 k-points, spin-polarised): 3.7 min on 16 vCPUs (Intel Xeon).", "HSE06 single point (72 atoms, 6 k-points, spin-polarised, cell with vacuum): 11 min on 16 vCPUs (Intel Xeon).", "Together these used 25 vCPU-hours.", "These runs were for 3 cuts of its faces together."]}}